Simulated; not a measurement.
{"material": "amorphous Al₀.₅Si₀.₅O₁.₅N₀.₁₇ on GaN", "family": "amorphous insulators on GaN and silicon carbide", "design": {"channel": "GaN", "host": "Al", "guest": "Si", "share": 0.5, "nitrogen": 0.1}, "what": "one cell of amorphous Al₀.₅Si₀.₅O₁.₅N₀.₁₇", "formula": "Al23N7O70Si23", "method": "Quenched from the melt with the learned potential PET-MAD, which also gave the vibrations, and relaxed with its cell in r²SCAN (our DFT code). The gap with vibrations is from one snapshot, so its difference from the gap at rest is noisy. A gap is at Γ. It passes over one filled level for every 20 anions, and up to as many empty ones that are spread over fewer than ten atoms. The optical permittivity is from r²SCAN in VASP.", "check_against_measurements": {"summary": "Barriers for holes were compared with 18 photoemission values from three groups, mostly of simple oxides on GaN. A change of insulator within one group's values was 0.63 eV off, against 1.03 eV for predicting no change, but among the metal oxides alone it was hardly better than predicting no change. Barriers for electrons failed the same check (1.6 eV off, no better than no change), and oxynitrides, the interface's own dipole and the other properties are unchecked.", "properties": {"barrier for holes": {"bar": "missed, with an error in a change of 0.63 eV, where 0.5 was allowed and predicting no change gives 1.03", "least_change_taken_as_resolved": "0.65 eV"}}, "failed": {"barrier for electrons": "an error in a change of 1.63 eV, against a bar of 0.50 and 1.60 for predicting no change"}}, "known_limit": "Against 12 measured cases on GaN and SiC, ten of this method's conduction edges were within about 0.8 eV, as often high as low. MgO's was about 3 eV too low, and that of an oxide of Al and Ti 1.5 eV too high. So a change in the barrier for electrons between insulators was no better than predicting none.", "caveats": ["By our own rule, a cell is partly crystallised if its cations' strongest Bragg peak is over half a perfect crystal's. Glassy ones have 0.15 to 0.4 of it, and some lie between.", "The hybrid's gaps of these glasses can miss those of real films by about 2 eV either way. Silica's is 9.9 eV against a measured 8.9 (Afanas'ev and Stesmans, 2000), and MgO's barriers on GaN are 2.3 eV for holes and 0.1 for electrons, against a measured 1.2 and 2.8 (Supardan and colleagues, 2019)."], "quench_ps": 13.8, "partly_crystallised": false, "density_g_cm3": 2.462, "optical_permittivity_zz": 2.447, "gap_ev": {"r2scan": 4.262, "hse06": 5.284, "dielectric_dependent_pbe0": 7.56, "dielectric_dependent_pbe0_with_vibrations": 7.428}, "cations": {"Al": {"anions_around": 4.13, "median_bond_angstrom": 1.802}, "Si": {"anions_around": 4.0, "median_bond_angstrom": 1.626}}, "largest_force_left_ev_angstrom": 0.034, "structure_from_learned_potential": {"lattice_angstrom": [[11.874, 0.0, 0.0], [0.0, 11.874, 0.0], [0.0, 0.0, 11.874]], "sites_fractional": [["O", 0.9518, 0.7884, 0.8101], ["O", 0.8549, 0.7311, 0.5496], ["N", 0.2846, 0.2272, 0.9557], ["O", 0.5126, 0.1659, 0.3512], ["Al", 0.2977, 0.3257, 0.6829], ["O", 0.4105, 0.1908, 0.7522], ["Al", 0.0744, 0.1407, 0.3906], ["O", 0.9774, 0.1706, 0.6973], ["Al", 0.7608, 0.1624, 0.9892], ["O", 0.0255, 0.8046, 0.3937], ["O", 0.5936, 0.389, 0.2272], ["O", 0.8184, 0.7072, 0.9691], ["Si", 0.4669, 0.4915, 0.778], ["N", 0.2247, 0.8975, 0.0275], ["Al", 0.0835, 0.915, 0.0889], ["N", 0.1305, 0.181, 0.5289], ["Al", 0.1956, 0.5964, 0.1182], ["Al", 0.9078, 0.0646, 0.5976], ["Al", 0.23, 0.0597, 0.525], ["Al", 0.4712, 0.0976, 0.2127], ["Si", 0.6596, 0.9807, 0.6059], ["O", 0.8244, 0.998, 0.2537], ["Si", 0.964, 0.1179, 0.8408], ["Si", 0.1803, 0.3236, 0.2119], ["O", 0.4847, 0.1973, 0.1047], ["Al", 0.4132, 0.9828, 0.6046], ["Si", 0.9985, 0.1724, 0.1252], ["O", 0.3523, 0.0225, 0.1888], ["Al", 0.0411, 0.8826, 0.746], ["O", 0.8259, 0.375, 0.8074], ["O", 0.7403, 0.1688, 0.3522], ["Si", 0.6284, 0.0901, 0.3673], ["O", 0.4402, 0.6554, 0.474], ["O", 0.0267, 0.2055, 0.922], ["O", 0.6393, 0.0036, 0.4669], ["O", 0.9785, 0.9368, 0.6122], ["Si", 0.738, 0.723, 0.619], ["Al", 0.1605, 0.867, 0.366], ["O", 0.4516, 0.8662, 0.529], ["O", 0.7026, 0.0512, 0.06], ["O", 0.978, 0.5651, 0.3553], ["O", 0.3159, 0.7302, 0.6372], ["Si", 0.8632, 0.6943, 0.8419], ["Si", 0.3083, 0.1474, 0.8367], ["N", 0.8773, 0.6712, 0.196], ["O", 0.3551, 0.4123, 0.7787], ["O", 0.3035, 0.2836, 0.1764], ["O", 0.1726, 0.4604, 0.2042], ["O", 0.1541, 0.2694, 0.3374], ["O", 0.6857, 0.8497, 0.6255], ["O", 0.5239, 0.7045, 0.0372], ["Al", 0.8441, 0.54, 0.2733], ["Si", 0.2762, 0.8893, 0.8974], ["O", 0.0329, 0.0047, 0.8269], ["O", 0.3794, 0.8087, 0.1993], ["O", 0.8538, 0.4032, 0.2257], ["O", 0.0664, 0.4109, 0.8599], ["O", 0.9737, 0.1593, 0.2702], ["N", 0.1999, 0.2133, 0.7619], ["Si", 0.8499, 0.7606, 0.0931], ["O", 0.4457, 0.3839, 0.03], ["Si", 0.9224, 0.4365, 0.8763], ["Si", 0.5325, 0.5719, 0.5308], ["Si", 0.418, 0.6807, 0.9581], ["O", 0.7649, 0.6814, 0.7489], ["Si", 0.8582, 0.105, 0.3297], ["O", 0.7109, 0.556, 0.3266], ["Al", 0.1208, 0.5345, 0.3311], ["O", 0.168, 0.8924, 0.221], ["O", 0.5492, 0.2373, 0.587], ["N", 0.5443, 0.0287, 0.6752], ["O", 0.547, 0.4709, 0.4379], ["O", 0.9422, 0.5719, 0.8355], ["O", 0.1806, 0.6139, 0.7657], ["O", 0.264, 0.7931, 0.4308], ["O", 0.9624, 0.8394, 0.0818], ["O", 0.9051, 0.4371, 0.007], ["Al", 0.9939, 0.7002, 0.2849], ["Al", 0.147, 0.2842, 0.8985], ["Al", 0.4516, 0.6859, 0.1644], ["Si", 0.1025, 0.2287, 0.6577], ["O", 0.0882, 0.275, 0.1235], ["O", 0.4816, 0.5243, 0.6465], ["O", 0.7696, 0.0575, 0.6297], ["Al", 0.1923, 0.3377, 0.4823], ["Si", 0.2946, 0.9028, 0.155], ["O", 0.1153, 0.5978, 0.0027], ["Al", 0.4451, 0.2208, 0.4879], ["O", 0.1422, 0.361, 0.6317], ["O", 0.3727, 0.0927, 0.4985], ["Al", 0.0962, 0.5634, 0.8679], ["O", 0.5003, 0.5886, 0.2547], ["O", 0.1388, 0.661, 0.2447], ["O", 0.4305, 0.5966, 0.856], ["Al", 0.8233, 0.3571, 0.0951], ["Si", 0.5458, 0.1688, 0.7062], ["O", 0.1856, 0.8371, 0.8004], ["Al", 0.6834, 0.3432, 0.8508], ["O", 0.0439, 0.0541, 0.0931], ["N", 0.6975, 0.3067, 0.0085], ["Si", 0.7214, 0.97, 0.1632], ["O", 0.0913, 0.7688, 0.6313], ["O", 0.3333, 0.6322, 0.0684], ["O", 0.8728, 0.2084, 0.0895], ["O", 0.739, 0.8427, 0.1282], ["Si", 0.2012, 0.7294, 0.7036], ["O", 0.2666, 0.9766, 0.6363], ["O", 0.5832, 0.4419, 0.823], ["O", 0.1913, 0.4725, 0.4352], ["Al", 0.5717, 0.3375, 0.0939], ["O", 0.8353, 0.1144, 0.873], ["O", 0.1534, 0.012, 0.4037], ["Si", 0.3679, 0.7626, 0.5129], ["Al", 0.9789, 0.8016, 0.5383], ["O", 0.3196, 0.014, 0.8569], ["O", 0.6326, 0.214, 0.7983], ["O", 0.928, 0.0932, 0.4488], ["Si", 0.5902, 0.5009, 0.3076], ["O", 0.6063, 0.0165, 0.2452], ["O", 0.3333, 0.3105, 0.5349], ["O", 0.3749, 0.7968, 0.8978], ["O", 0.6489, 0.6385, 0.5615], ["Si", 0.3726, 0.274, 0.0569]]}, "structure_after_r2scan": {"lattice_angstrom": [[11.711, 0.098, -0.121], [0.098, 12.08, -0.031], [-0.121, -0.031, 11.845]], "sites_fractional": [["O", 0.9531, 0.7855, 0.8101], ["O", 0.8574, 0.7306, 0.5452], ["N", 0.2817, 0.2264, 0.9576], ["O", 0.5069, 0.1631, 0.3515], ["Al", 0.3286, 0.303, 0.6902], ["O", 0.4106, 0.1854, 0.7576], ["Al", 0.0762, 0.1414, 0.3953], ["O", 0.9747, 0.1662, 0.6995], ["Al", 0.7601, 0.1649, 0.9914], ["O", 0.0257, 0.8068, 0.3898], ["O", 0.5935, 0.3883, 0.229], ["O", 0.8141, 0.7122, 0.9655], ["Si", 0.4702, 0.496, 0.7748], ["N", 0.2221, 0.8967, 0.0247], ["Al", 0.0806, 0.9178, 0.0864], ["N", 0.1301, 0.1659, 0.5365], ["Al", 0.198, 0.5956, 0.1188], ["Al", 0.913, 0.0624, 0.5977], ["Al", 0.2293, 0.0498, 0.5284], ["Al", 0.4676, 0.0966, 0.2106], ["Si", 0.6647, 0.9808, 0.6066], ["O", 0.8258, 0.9985, 0.2542], ["Si", 0.964, 0.1175, 0.8409], ["Si", 0.1796, 0.3248, 0.2198], ["O", 0.4849, 0.196, 0.1059], ["Al", 0.4179, 0.977, 0.6077], ["Si", 0.9999, 0.173, 0.1307], ["O", 0.3498, 0.0212, 0.1855], ["Al", 0.0385, 0.8809, 0.7473], ["O", 0.8253, 0.3749, 0.8053], ["O", 0.737, 0.1671, 0.3503], ["Si", 0.6265, 0.0887, 0.367], ["O", 0.4367, 0.655, 0.4713], ["O", 0.0302, 0.206, 0.9178], ["O", 0.6383, 0.0056, 0.468], ["O", 0.9801, 0.9328, 0.6108], ["Si", 0.7404, 0.7256, 0.6138], ["Al", 0.1602, 0.8699, 0.363], ["O", 0.4576, 0.8598, 0.5367], ["O", 0.7021, 0.0569, 0.0626], ["O", 0.9816, 0.5701, 0.353], ["O", 0.3179, 0.7274, 0.6391], ["Si", 0.862, 0.6958, 0.8402], ["Si", 0.3027, 0.1456, 0.8404], ["N", 0.878, 0.6747, 0.1913], ["O", 0.3632, 0.4126, 0.7699], ["O", 0.3031, 0.2792, 0.1836], ["O", 0.1757, 0.4594, 0.2074], ["O", 0.1515, 0.2747, 0.3466], ["O", 0.6914, 0.8519, 0.6223], ["O", 0.5283, 0.6994, 0.0364], ["Al", 0.8469, 0.5448, 0.2685], ["Si", 0.276, 0.8897, 0.8964], ["O", 0.0303, 0.0019, 0.8286], ["O", 0.3854, 0.8107, 0.1955], ["O", 0.8584, 0.4085, 0.2247], ["O", 0.0662, 0.4141, 0.8593], ["O", 0.9729, 0.16, 0.2737], ["N", 0.2015, 0.2232, 0.757], ["Si", 0.8477, 0.7649, 0.0901], ["O", 0.4383, 0.3816, 0.0354], ["Si", 0.9208, 0.4388, 0.8748], ["Si", 0.5346, 0.5753, 0.5276], ["Si", 0.4195, 0.6819, 0.9554], ["O", 0.7637, 0.6833, 0.7441], ["Si", 0.8581, 0.1043, 0.3304], ["O", 0.7108, 0.5603, 0.3174], ["Al", 0.1264, 0.5374, 0.3329], ["O", 0.1681, 0.8891, 0.2176], ["O", 0.5393, 0.2346, 0.592], ["N", 0.5496, 0.0273, 0.679], ["O", 0.5528, 0.4753, 0.4366], ["O", 0.9389, 0.5728, 0.8363], ["O", 0.1827, 0.6157, 0.7705], ["O", 0.2652, 0.7995, 0.4329], ["O", 0.958, 0.8448, 0.078], ["O", 0.9037, 0.4375, 0.0055], ["Al", 0.9966, 0.7016, 0.2823], ["Al", 0.1454, 0.2883, 0.8942], ["Al", 0.4532, 0.6858, 0.1619], ["Si", 0.095, 0.2303, 0.6537], ["O", 0.0873, 0.2747, 0.1307], ["O", 0.4899, 0.5299, 0.6453], ["O", 0.7738, 0.0568, 0.6317], ["Al", 0.1837, 0.3477, 0.4902], ["Si", 0.2947, 0.9018, 0.1525], ["O", 0.1128, 0.5937, 0.0046], ["Al", 0.4376, 0.2117, 0.4873], ["O", 0.0947, 0.3574, 0.6129], ["O", 0.3734, 0.0843, 0.5019], ["Al", 0.0955, 0.5638, 0.8677], ["O", 0.4942, 0.5847, 0.2512], ["O", 0.1438, 0.6598, 0.2449], ["O", 0.4274, 0.5988, 0.8522], ["Al", 0.8258, 0.3592, 0.0951], ["Si", 0.5493, 0.1641, 0.7091], ["O", 0.1858, 0.8358, 0.7989], ["Al", 0.6845, 0.3444, 0.8525], ["O", 0.0451, 0.0564, 0.096], ["N", 0.6964, 0.3084, 0.0097], ["Si", 0.7206, 0.9725, 0.1623], ["O", 0.0911, 0.7631, 0.6297], ["O", 0.333, 0.6366, 0.0642], ["O", 0.8741, 0.2118, 0.0903], ["O", 0.7352, 0.8471, 0.1256], ["Si", 0.2022, 0.7269, 0.7045], ["O", 0.2719, 0.9699, 0.6401], ["O", 0.5864, 0.4467, 0.8267], ["O", 0.1984, 0.4776, 0.4397], ["Al", 0.5703, 0.3374, 0.0954], ["O", 0.8352, 0.1152, 0.8771], ["O", 0.1551, 0.0119, 0.399], ["Si", 0.369, 0.7625, 0.5161], ["Al", 0.981, 0.8007, 0.5343], ["O", 0.3154, 0.0146, 0.8587], ["O", 0.6331, 0.2166, 0.8007], ["O", 0.9272, 0.091, 0.4501], ["Si", 0.5904, 0.5016, 0.305], ["O", 0.6042, 0.0164, 0.2448], ["O", 0.3261, 0.3026, 0.5394], ["O", 0.3794, 0.8001, 0.898], ["O", 0.6499, 0.645, 0.554], ["Si", 0.3691, 0.2721, 0.0619]]}, "run_times": ["r²SCAN and HSE06 on the channel's crystal in our DFT code (4 atoms): 11 s on 16 vCPUs (Intel Xeon).", "melt, quench and vibrations of the glass with PET-MAD, 6 runs (123 atoms): 2,632 to 2,763 s each on 4 vCPUs (AMD EPYC).", "r²SCAN relaxation of the glass in our DFT code, 6 runs (123 atoms): 181 to 323 s each on 16 vCPUs (AMD EPYC, Intel Xeon).", "levels of the glass in our DFT code, once with HSE06 and twice with dielectric-dependent PBE0, 6 runs (123 atoms): 155 to 327 s each on 16 vCPUs (AMD EPYC).", "melt and quench of the insulator on the channel with PET-MAD, 10 runs (305 atoms): 1,427 to 2,231 s each on 16 vCPUs (AMD EPYC).", "r²SCAN relaxation of the stack in our DFT code, 10 runs (395 atoms): 402 to 655 s each on 16 vCPUs (AMD EPYC, Intel Xeon)."]}